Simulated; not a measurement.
{"formula": "TeSe5", "space_group": "C2", "property": "point defect", "of": {"defect": "Cl on Se's site", "site": ["Se", "4c", 0.1149, 0.6164, 0.824]}, "method": {"name": "HSE06 supercell at one k-point, with the atoms held where r²SCAN+rVV10 left them after a search in PBEsol, and corrected for its size", "program": "VASP 6.6.1, with our DFT code for the band gap and the permittivities, and pydefect 0.10.1 for the correction", "known_error": "Twenty donors' levels were 0.13 eV from measured ones on average, but the eight deeper than 0.1 eV were 0.3 off and the worst 1.2."}, "notes": ["Only the nearest neighbours are listed, so longer bonds may be left out.", "The remaining notes are on the crystal's structure and ground state.", "Without spin–orbit coupling, a narrow gap in r²SCAN+rVV10 of a compound of Sb, Te, Hg or Tl can be too wide as well as too narrow."], "caution": "Some of these results are doubtful; see the notes after them.", "values": {"host_band_gap_eV": 1.38, "stable_charges": [1, 0, -1], "transition_levels": [{"charges": "+1/0", "above_valence_band_eV": 0.63, "below_conduction_band_eV": 0.75}, {"charges": "0/-1", "above_valence_band_eV": 1.11, "below_conduction_band_eV": 0.27}]}, "structure": {"cell": {"a": 7.542, "b": 4.278, "c": 10.382, "beta": 90.66}, "sites": [["Te", "2a", 0, 0, 0], ["Se", "2b", 0, 0.9516, 0.5], ["Se", "4c", 0.1146, 0.6126, 0.3391], ["Se", "4c", 0.1149, 0.6164, 0.824]], "relaxed_in": "r²SCAN+rVV10", "starting_structure": "a calculated one, made by putting other elements into a structure from the Materials Project or the Crystallography Open Database and relaxing it with the learned potential PET-OMat"}, "ground_state": {"method": "r²SCAN+rVV10", "program": "our DFT code", "energy_above_hull_meV_per_atom": 1, "magnetic_order": "none"}, "notes_on_the_results": {"notes": ["Charges from +1 to −1 were calculated, in a supercell of 48 atoms whose images lie 11.4 Å apart. There, at one mean-value k-point, away from Γ, VASP relaxed 13 defect structures with PBEsol, and then, with r²SCAN+rVV10, the best at each charge that the defect held. A relaxation stops, often at its first step in the second functional, once it is predicted to gain under 4 meV more in the first or 8 meV in the second, and that gain is counted. One that runs out of steps may have up to 50 meV left. The size correction (after Kumagai and Oba) uses a static permittivity of 12.1 to 19.0 by axis. Of three sites it is on the one that is lowest at a charge of +1, by 0.01 and 0.28 eV in PBEsol. Its other charges were started only there, and on another site its levels may differ. Of the five sites that Se has, only three were calculated.", "VASP then ran HSE06 on three of the defect's structures and on the perfect cell, with the atoms held. Those are the states that were stable in r²SCAN or might become so, and the hybrid hasn't tested any other charge. The valence-band top is the perfect cell's highest level, moved by r²SCAN's step from its k-point to the true top, and the gap of 1.4 eV is HSE06's by our DFT code. These values leave out spin–orbit coupling, which narrows the ground state's gap by 0.03 eV.", "As the Fermi level rises through the gap, the defect's charge goes from +1 to 0, then −1. (+1/0) lies 0.63 eV above the valence-band top and 0.75 eV below the conduction-band bottom. (0/−1) lies 1.11 eV above the valence-band top and 0.27 eV below the conduction-band bottom.", "Counting from the valence-band top, the study from r²SCAN+rVV10's energies, in the same gap, has (+1/0) at 0.59 eV; (0/−1) at 0.92 eV.", "At a charge of +1, it has 1 Te at 2.64 Å and 1 Se at 2.79 Å, where Se had 1 Se at 2.41 Å and 1 Te at 2.61 Å, and lies 0.4 Å off the site. At a charge of 0, with one unpaired electron and 58% of the atoms' spin on one Se, it has 1 Te at 2.49 Å, where Se had 1 Se at 2.41 Å and 1 Te at 2.61 Å (of which 1 Se is now 3.10 Å away), and lies 0.4 Å off the site. At a charge of −1, it has 1 Te at 2.47 Å, where Se had 1 Se at 2.41 Å and 1 Te at 2.61 Å (of which 1 Se is now 3.26 Å away), and lies 0.6 Å off the site.", "At a charge of −1 at least one starting structure didn't settle, or rearranged the whole cell, and is left out.", "The remaining notes are on the crystal's structure and ground state.", "The crystal's relaxation began in space group P1 with 6 atoms in the primitive cell, and ended within 0.03 Å of the higher symmetry of space group C2."]}, "run_times": {"this_property": ["Our DFT code, r²SCAN single point, 2 runs (6 atoms): 14 s (60 k-points) and 28 s (252 k-points) on 4 vCPUs (Intel Xeon).", "Our DFT code, r²SCAN single point with band energies, 5 runs (6 atoms): from 8 s (60 k-points, bands at 15 k-points) to 53 s (60 k-points, bands at 166 k-points) on 4 vCPUs, summing to 2.1 min.", "Our DFT code, HSE06 single point with band energies (6 atoms, 96 k-points, bands at 7 k-points): 2.3 min on 16 vCPUs (Intel Xeon).", "Our DFT code, r²SCAN DFPT Γ-point phonons, permittivity and Born charges with their ground state (6 atoms, 168 k-points, 1,014-point k-mesh for the density and further k-points of its own for the field's response): 5.0 min on 16 vCPUs (Intel Xeon).", "pydefect, finite-size charge corrections, 14 runs: 2 to 3 s each on 4 vCPUs (AMD EPYC), summing to 33 s.", "Its runs, timed or not, include those on the perfect crystal, and the semilocal search for the defect's structures."]}}